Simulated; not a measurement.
{"formula": "BaMgIn2Al", "space_group": "I-4m2", "property": "orbital make-up of the electronic states", "method": {"name": "r²SCAN, with Löwdin's projections of the states", "program": "our DFT code", "known_error": "In our tests on 61 crystals, our DFT code and VASP agreed within 0.05 eV on a centre and 1 point on a share nine times in ten, but another choice of orbitals often changes a share by 10 to 60% of itself, and typically moves a centre by 0.1 eV, or by 0.3 for an early metal's d and 0.7 for a metal's p."}, "notes": ["Our DFT code projects the states on free atoms' orbitals, made orthogonal by Löwdin's method, and our own script averages over energy, so counts and shares are approximate.", "A shell's centre is the mean energy of the middle 80% of its filled states, over all its element's atoms, and its marks are the means around their 10% and 90% points. Its count includes its share of the bonds, so a formally empty shell has one too.", "Energies are from the Fermi level, and states are counted down to −17 eV. A shell may have gaps between its marks, so its centre is a mean and needn't be a level. Weight in a distant band can pull a mark far out, and the centre too.", "Densities of states are of both spins, and are converged to about 5%, except beside narrow peaks and in dips. Those at the Fermi level are averaged over about 0.1 eV, so beside a steep edge they take in its tail.", "The rest of the states lies in shells that aren't named, such as most elements' outer s, or in no orbital, as between the atoms. Most metals' empty p shells aren't projected on, so their neighbours' counts and shares take in part of that weight.", "The empty d shell of Ba is projected on for the shares, and not for the counts.", "The d shell of Ba is wide enough to take in part of the neighbours' states, so its weight at the Fermi level can be too high.", "These states are calculated without spin–orbit coupling, which would split Ba 5p and In 5p."], "values": {"filled_shells": {"Ba 5p": {"electrons_per_atom": 6.0, "centre_eV": -13.84, "lower_mark_eV": -14.0, "upper_mark_eV": -13.4}, "In 5s": {"electrons_per_atom": 1.3, "centre_eV": -5.82, "lower_mark_eV": -7.7, "upper_mark_eV": -2.4}, "In 5p": {"electrons_per_atom": 2.8, "centre_eV": -2.13, "lower_mark_eV": -5.9, "upper_mark_eV": -0.5}, "Al 3p": {"electrons_per_atom": 2.4, "centre_eV": -2.76, "lower_mark_eV": -6.6, "upper_mark_eV": -0.8}}, "states_at_the_fermi_level_per_eV_per_atom": 0.32, "mean_states_per_eV_per_atom_in_ranges_from_the_fermi_level": {"−1.5 to 0 eV": 0.51, "−0.3 to 0 eV": 0.33, "0 to 0.3 eV": 0.27, "0 to 1.5 eV": 0.36}, "shares_at_the_fermi_level_percent": {"In 5p": 47, "Ba 5d": 28, "Al 3p": 11, "In 5s": 3, "the rest": 11}, "states_at_the_fermi_level_per_eV_per_atom_of_its_element": {"Ba 5d": 0.46, "In 5s": 0.022, "In 5p": 0.38, "Al 3p": 0.18}}, "structure": {"cell": {"a": 4.741, "c": 12.422}, "sites": [["Ba", "2a", 0, 0, 0], ["Mg", "2c", 0, 0.5, 0.25], ["In", "4e", 0, 0, 0.3827], ["Al", "2d", 0, 0.5, 0.75]], "relaxed_in": "r²SCAN", "starting_structure": "a calculated one from the Alexandria database"}, "ground_state": {"method": "r²SCAN", "program": "our DFT code", "energy_above_hull_meV_per_atom": 17, "magnetic_order": "none"}, "notes_on_the_results": {"notes": ["Within 1.5 eV of the Fermi level the density of states, per eV and atom and averaged over about 0.1 eV, is highest (0.78) at −1.05 eV. It stays above half of that from −1.93 to −0.53 eV, which reaches beyond those 1.5 eV. Within 1.5 eV of the Fermi level it is lowest (0.20) at +0.30 eV."]}, "run_times": {"this_property": ["Our DFT code, r²SCAN single point with density of states, 2 runs (5 atoms, 8×8×8 k-mesh, 15×15×15 k-mesh for the density of states): 47 to 62 s each on 4 vCPUs (AMD EPYC).", "Of these, the runs added for the analysis of the shells (methods run: r²SCAN) used 4.1 vCPU-minutes.", "Of these, the runs added for the analysis of the Fermi level (methods run: r²SCAN) used 3.1 vCPU-minutes.", "A calculation may also rest on runs that weren't added for it."]}}